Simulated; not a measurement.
{"formula": "ScO", "space_group": "R-3m", "property": "Bader charges", "method": {"name": "r²SCAN, with Bader's analysis of the density", "program": "our DFT code", "known_error": "In our tests on over 100 crystals, our DFT code's and VASP's mean charges of an element differed by 0.01 e in the median, and by about 0.3 e at most, in perchlorates, where our DFT code's match a calculation with all the electrons."}, "notes": ["Sites are numbered by element in the order of the structure's list, and are given only where an element's atoms differ by 0.05 e or more.", "A Bader charge is not an oxidation state: in a salt it's usually smaller, and in an alloy it also counts how the atoms share the space.", "Our own script averages the atoms' charges, and gives any maximum of the density on a bond between two like atoms of a non-metal or metalloid to those atoms.", "Electrons between the atoms, as in an electride, count as an atom's unless the density has a maximum there."], "caution": "The crystal's structure or ground state is in some doubt; see the notes after the results.", "values": {"mean_charges_e": {"Sc": 1.45, "O": -1.45}, "charges_of_unlike_sites_e": {"Sc1": 0.82, "Sc2": 2.07}, "mean_basin_volumes_Å3": {"Sc": 14.3, "O": 14.2}}, "structure": {"cell": {"a": 3.291, "c": 18.194}, "sites": [["Sc", "3a", 0, 0, 0], ["Sc", "3b", 0, 0, 0.5], ["O", "6c", 0, 0, 0.1117]], "relaxed_in": "r²SCAN", "starting_structure": "a calculated one from the Alexandria database"}, "ground_state": {"method": "r²SCAN", "program": "our DFT code", "energy_above_hull_meV_per_atom": 100, "magnetic_order": "none"}, "notes_on_the_results": {"notes": ["The remaining notes are on the crystal's structure and ground state.", "The ground state's bands, in r²SCAN, touch or overlap only slightly, and that functional can close a real gap."]}, "run_times": {"this_property": ["Our DFT code, r²SCAN single point with Bader charges (4 atoms, 4,000 k-points): 29 s on 4 vCPUs (Intel Xeon)."]}}